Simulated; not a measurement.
{"formula": "Cs2SrU2S7", "space_group": "I4/mmm", "property": "magnetic ground state among collinear orders", "method": {"name": "r²SCAN+rVV10", "program": "dft", "known_error": "On compounds of Ce, Yb and the actinides in our tests, it told rightly whether a magnet has a net moment or is an antiferromagnet in 29 of 41, and gave moments to 30 of 43 that have no magnetic order. Its competing phases and elements may have used any of our builds. Put on one zero, their energies agreed within 0.13 meV per atom in nine of ten, but about one magnetic run in fifty ended in another state."}, "notes": ["The moments are spins alone, and a site's is that within a sphere whose radius is about 0.4 of its atom's shortest bond.", "A label such as S2 counts that element's sites, in the structure's order.", "The values with spin–orbit coupling rest on a further run, with no atom moved and the spins started along c. All the others leave it out. A small change in an actinide's spin doesn't show that the coupling matters little.", "A partly filled 5f shell has several states in r²SCAN, and a calculation can end in one that is up to 0.1 eV per atom above the lowest, with another gap and another ranking of the magnetic orders.", "The moments on uranium are the spins alone, without the orbital moment, which opposes the spin and is usually as large or larger. The real moments on uranium, and their order, may be quite different, or they may vanish.", "r²SCAN puts the filled 5f levels of uranium too high and the empty ones too low, so the real gap may be much wider than r²SCAN's.", "With spin–orbit coupling a gap in r²SCAN+rVV10 is usually too narrow, so it needn't be nearer the real one than the gap without."], "caution": "Some of these results are doubtful; see the notes after them.", "structure": {"cell": {"a": 5.208, "c": 27.178}, "sites": [["Cs", "4e", 0, 0, 0.185], ["Sr", "2a", 0, 0, 0], ["U", "4e", 0, 0, 0.4055], ["S", "2b", 0, 0, 0.5], ["S", "4e", 0, 0, 0.315], ["S", "8g", 0, 0.5, 0.0826]], "relaxed_in": "r²SCAN+rVV10", "starting_structure": "a calculated one from the Alexandria database"}, "values": {"magnetic_order": "antiferromagnetic", "kind_of_order_is_decided_in_this_method": false, "net_moment_μB_per_formula_unit": 0.0, "site_moments_μB": {"U": [1.15, -1.15], "S2": [0.06, -0.06]}, "with_spin_orbit": {"sizes_of_spin_moments_μB": {"U": 1.05}}, "without_it_on_the_same_k_points": {"sizes_of_spin_moments_μB": {"U": 1.15}}, "list_of_orders_from_another_structure_or_filling": [{"order": "the ground state's order (spins opposed in all of the U–U pairs at 5.13 Å, all at 5.21 Å and half at 9.20 Å)", "energy_meV_per_magnetic_atom": -282}, {"order": "spins opposed in all of the U–U pairs at 5.13 Å, half at 5.21 Å and half at 9.20 Å", "energy_meV_per_magnetic_atom": -278}, {"order": "spins opposed in all of the U–U pairs at 5.13 Å, none at 5.21 Å and none at 9.20 Å", "energy_meV_per_magnetic_atom": -275}, {"order": "spins opposed in all of the U–U pairs at 5.13 Å, none at 5.21 Å and all at 9.20 Å", "energy_meV_per_magnetic_atom": -275}, {"order": "parallel spins", "energy_meV_per_magnetic_atom": 0}]}, "ground_state": {"method": "r²SCAN+rVV10", "program": "dft", "energy_above_hull_meV_per_atom": 39}, "notes_on_the_results": {"notes": ["By their coarse meshes of k-points, the list's energies can be several meV off.", "The runs in the list of orders had another structure, spin state or filling of the orbitals than the ground state, so their energies don't measure the coupling of its spins.", "Spins are opposed in all of the U–U pairs at 5.14 Å and in all at 5.21 Å. The pairs that S bridges at over 140° are U–S–U at 5.14 Å (180°) and 5.21 Å (166°), all opposed.", "This is the lowest state found from ten collinear starts. The list's distances and energies, per U, are from rougher runs with fewer k-points, on the structure relaxed from parallel spins. With the two compared states relaxed and with the full k-points, this state lies 283 meV per U below parallel spins. The list leaves out further states, from −270 up.", "Its orders lie further apart than couplings of spins could put them, mostly by their fillings of the 5f orbitals, so the order is in doubt."]}}